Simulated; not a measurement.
{"formula": "C11H12Au2Cl8N2", "space_group": "Ima2", "property": "electric field gradients and quadrupole couplings", "method": {"name": "r²SCAN+rVV10", "program": "dft", "known_error": "These runs use's own PAW data, which differ from the ground state's."}, "notes": ["The gradients are for atoms at rest. Vzz is the tensor's principal value of largest size. A coupling is the size of eQVzz/h, for the isotope's tabulated quadrupole moment Q (Stone, IAEA, INDC(NDS)-0833, 2021). A site's number counts its element's sites in the structure's order.", "Spin–orbit coupling is left out, which can move the gradients at and beside Au. In our tests it moved some heavy elements' by next to nothing, and Bi's in Bi₂Se₃ by over half.", "Our tests had no ²H, and no ¹⁴N in a molecule. Where water or a CH₃, NH₃ or NH₄ group turns, a measured coupling is an average, and can be far smaller."], "caution": "The crystal's structure or ground state is in some doubt; see the notes after the results.", "structure": {"cell": {"a": 15.705, "b": 17.128, "c": 7.366}, "sites": [["N", "8c", 0.0067, 0.0705, 0.004], ["H", "8c", 0.0203, 0.238, 0.2436], ["H", "8c", 0.0564, 0.5043, 0.7011], ["H", "8c", 0.1216, 0.5644, 0.4375], ["H", "8c", 0.1177, 0.6894, 0.2625], ["H", "8c", 0.1344, 0.0825, 0.0691], ["H", "8c", 0.1484, 0.2076, 0.8967], ["Au", "4b", 0.25, 0.1066, 0.474], ["Au", "4b", 0.25, 0.6315, 0.8707], ["C", "4a", 0, 0, 0.1158], ["C", "8c", 0.0163, 0.2074, 0.8166], ["C", "8c", 0.064, 0.5983, 0.4212], ["C", "8c", 0.0606, 0.6673, 0.3263], ["C", "8c", 0.0818, 0.1086, -0.0035], ["C", "8c", 0.0879, 0.1776, 0.9023], ["Cl", "4b", 0.25, 0.0244, 0.7209], ["Cl", "4b", 0.25, 0.1922, 0.2309], ["Cl", "4b", 0.25, 0.5309, 0.6606], ["Cl", "4b", 0.25, 0.7349, 0.0688], ["Cl", "8c", 0.1038, 0.6308, 0.8759], ["Cl", "8c", 0.1034, 0.1052, 0.4703]], "relaxed_in": "r²SCAN+rVV10", "starting_structure": "a measured one from the Crystallography Open Database"}, "values": {"sites": {"N": {"Vzz_1e21_V_per_m2": -2.83, "asymmetry": 0.44, "isotope": "14N", "quadrupole_coupling_size_MHz": 1.4, "highest_NQR_line_MHz": 1.2}, "H1": {"Vzz_1e21_V_per_m2": 2.74, "asymmetry": 0.03, "isotope": "2H", "quadrupole_coupling_size_MHz": 0.189, "highest_NQR_line_MHz": 0.143}, "H2": {"Vzz_1e21_V_per_m2": 2.41, "asymmetry": 0.07, "isotope": "2H", "quadrupole_coupling_size_MHz": 0.167, "highest_NQR_line_MHz": 0.128}, "H3": {"Vzz_1e21_V_per_m2": 2.61, "asymmetry": 0.12, "isotope": "2H", "quadrupole_coupling_size_MHz": 0.18, "highest_NQR_line_MHz": 0.141}, "H4": {"Vzz_1e21_V_per_m2": 2.65, "asymmetry": 0.07, "isotope": "2H", "quadrupole_coupling_size_MHz": 0.183, "highest_NQR_line_MHz": 0.14}, "H5": {"Vzz_1e21_V_per_m2": 2.63, "asymmetry": 0.11, "isotope": "2H", "quadrupole_coupling_size_MHz": 0.182, "highest_NQR_line_MHz": 0.141}, "H6": {"Vzz_1e21_V_per_m2": 2.7, "asymmetry": 0.05, "isotope": "2H", "quadrupole_coupling_size_MHz": 0.186, "highest_NQR_line_MHz": 0.142}, "Au1": {"Vzz_1e21_V_per_m2": -1.69, "asymmetry": 0.58, "Vzz_axis": "along a (towards a neighbouring Cl)", "isotope": "197Au", "quadrupole_coupling_size_MHz": 22.3, "highest_NQR_line_MHz": 11.8}, "Au2": {"Vzz_1e21_V_per_m2": -2.97, "asymmetry": 0.14, "Vzz_axis": "along a (towards a neighbouring Cl)", "isotope": "197Au", "quadrupole_coupling_size_MHz": 39.3, "highest_NQR_line_MHz": 19.7}, "C1": {"Vzz_1e21_V_per_m2": -4.58, "asymmetry": 0.72}, "C2": {"Vzz_1e21_V_per_m2": 4.89, "asymmetry": 0.04}, "C3": {"Vzz_1e21_V_per_m2": -3.68, "asymmetry": 0.61}, "C4": {"Vzz_1e21_V_per_m2": 3.74, "asymmetry": 0.25}, "C5": {"Vzz_1e21_V_per_m2": -3.79, "asymmetry": 0.65}, "C6": {"Vzz_1e21_V_per_m2": 3.57, "asymmetry": 0.22}, "Cl1": {"Vzz_1e21_V_per_m2": 29.4, "asymmetry": 0.13, "isotope": "35Cl", "quadrupole_coupling_size_MHz": 58.2, "highest_NQR_line_MHz": 29.2}, "Cl2": {"Vzz_1e21_V_per_m2": 27.5, "asymmetry": 0.15, "isotope": "35Cl", "quadrupole_coupling_size_MHz": 54.4, "highest_NQR_line_MHz": 27.3}, "Cl3": {"Vzz_1e21_V_per_m2": 25.8, "asymmetry": 0.07, "isotope": "35Cl", "quadrupole_coupling_size_MHz": 50.9, "highest_NQR_line_MHz": 25.5}, "Cl4": {"Vzz_1e21_V_per_m2": 31.0, "asymmetry": 0.09, "isotope": "35Cl", "quadrupole_coupling_size_MHz": 61.2, "highest_NQR_line_MHz": 30.6}, "Cl5": {"Vzz_1e21_V_per_m2": 29.0, "asymmetry": 0.08, "isotope": "35Cl", "quadrupole_coupling_size_MHz": 57.3, "highest_NQR_line_MHz": 28.7}, "Cl6": {"Vzz_1e21_V_per_m2": 29.3, "asymmetry": 0.1, "isotope": "35Cl", "quadrupole_coupling_size_MHz": 57.9, "highest_NQR_line_MHz": 29.0}}}, "ground_state": {"method": "r²SCAN+rVV10", "program": "dft", "energy_above_hull_meV_per_atom": 187, "magnetic_order": "none"}, "notes_on_the_results": {"notes": ["By Löwdin's projections in the DFT code, Au1's d orbitals hold 9.23 electrons, and dxy + dx²−y² − (dxz + dyz)/2 − dz² is +0.31, with z along the axis of Vzz; Au2's d orbitals hold 9.23 electrons, and dxy + dx²−y² − (dxz + dyz)/2 − dz² is +0.30, with z along the axis of Vzz. These counts move charge from anions to cations, so they compare only between sites with like neighbours, and to about 0.03 electron. A positive imbalance makes Vzz more positive, but uneven p orbitals, which aren't counted, often outweigh it.", "The gradient at Au1 and Au2 is less sure than the known error says. Those of linear gold(I) were 11 to 38% too small, and those of square-planar gold(III) up to 1.9 mm/s off, most of all where the measured one is near zero.", "The remaining notes are on the crystal's structure and ground state.", "In our tests on crystals of molecules, so narrow a gap in r²SCAN+rVV10 was typically 25 to 40% narrower than HSE06's."]}, "run_times": {"this_property": ["r²SCAN+rVV10 single point with electric field gradients (70 atoms, 45 k-points): 2.8 min on 4 vCPUs (Intel Xeon).", "r²SCAN+rVV10 single point (70 atoms, 45 k-points): 1.8 min on 16 vCPUs (Intel Xeon).", "Together these used 39 vCPU-minutes."]}}